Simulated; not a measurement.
{"film": "amorphous In–Ga oxide (In:Ga = 1:1)", "defect": "an oxygen vacancy", "method": "Plane-wave PAW DFT in VASP 6.6.1, with the potentials In_d, Ga_d_GW, Zn, O and H, at 450 eV, in a periodic amorphous cell of about 72 metal atoms, made self-consistent at the one k-point (¼, ¼, ¼). Each run begins with a rough one in PBEsol, which in a charged cell gives a BRMIX warning, as it starts from neutral atoms. Every run is a single point at a structure that r²SCAN relaxed in our DFT code, in a cell that a learned potential had quenched. A defect's structure is a minimum from a search about one site. It needn't be the lowest there, nor its charge the stable one. The cell has one defect for about 100 O, and a uniform background cancels any charge. Its O are matched to the perfect film's by the least movement, which also names any vacant site, and a distance from the defect is from the nearest of that site and its H. The O K edge is the absorption of X-rays by one O's 1s electron, in the dipole approximation, as the mean of three polarisations. The cell is made self-consistent, without spin, with a whole 1s electron or half of one taken from that O and from the cell, in the meta-GGA r²SCAN or LAK. With that density held, the empty levels are found at four special k-points. A line's energy is its level, plus the cost in total energy of the whole hole in the same functional, plus one constant for each method, which puts crystalline ZnO's highest peak at 537.6 eV, the median of seven published spectra, which span 1.1 eV. Lines are Gaussians, 1 eV wide at half height, and there are no vibrations or excitations of a second electron. Everything is for 528 to 548 eV. The edge is where the cross-section first reaches 0.25 Mb, the mean energy is weighted by it, and a peak is a maximum that stands out by 3% of the highest. An initial-state shift is the depth of r²SCAN's 1s level with no hole, less the mean in the perfect cell. For that, the levels of the half of the atoms that lie furthest from the defect are aligned with the perfect cell's. The O is the hydroxyl's, or at a vacancy the one within 4 Å whose level the vacancy changes most, up or down. It's compared with the O at the same site of the perfect film. A film's spectrum would be the mean over all its O. The initial-state shifts aren't corrected for the charged defect's periodic images or background. In, Ga and Zn count as bonded to O within 2.65, 2.35 and 2.5 Å, and to H within 2.45, 2.2 and 2.25, and H to O within 1.3.", "film's_making": "The film is modelled by 8 cubic, periodic and stoichiometric cells of 180 atoms, with no surface and no hydrogen of their own. A learned potential cooled each from a melt, at 10 K/ps from 1,900 to 700 K, at no pressure. r²SCAN relaxed the cells to zero pressure, though a cube keeps a shear stress of about 1 GPa, and aged them: it put a vacancy (neutral, and +2) or a proton at each O, or a hydride beside each metal atom, relaxed, undid that and relaxed again, and kept any form that was over 0.04 eV lower with no O–O or metal–metal bond. A wider search can still find lower ones. A sputtered or ALD film isn't made so, and its structure may differ.", "known_errors": "At three sites in r²SCAN with a whole hole, a 3×3×3 mesh in place of the four k-points changed the cross-section by 1% on average, and moved the edge and peaks by at most 0.1 eV, though a faint peak can come or go. No larger cell was tried, and no second code has repeated a spectrum.", "lab_check": "Six measured peaks of crystalline β-Ga₂O₃, In₂O₃ and Mg(OH)₂ were compared with our nearest ones. On the scale that we had fixed beforehand, from the highest peaks of ZnO and MgO, r²SCAN's with a whole hole were 1.0 eV off on average, or 30% of the peaks' spacing, which misses our bar of 15%. That matched different peaks of MgO, so after seeing the spectra we set the scale here on ZnO alone. On it the miss is 0.5 eV (15%) with a whole hole in either functional, which is no fresh test. Half a hole does as well on the oxides, but gives no separate first peak in the hydroxide. The heights weren't checked, and we found no measured spectrum of a film like these or of a defect.", "series": "O K edges: oxygen vacancies in amorphous In–Ga oxide (In:Ga = 1:1)", "cell": {"name": "cell 7, site 133", "atoms_with_no_defect": "In36 Ga36 O108", "side_Å": 13.26, "film's_density_g/cm³": 6.02}, "charge": "+2", "metals_about_the_vacant_site_in_the_perfect_film": "In3Ga", "atoms_within_4_Å_of_the_defect_or_described_below,_by_their_numbers_in_this_cell,_xyz_in_Å": "the vacant site: 0.00 0.00 0.00; In 28: 1.82 -0.43 -0.90; O 177: 1.39 -0.61 1.51; Ga 70: 0.20 0.61 2.09; In 34: -2.12 -0.84 0.12; O 172: -1.18 -1.04 -1.78; O 169: 1.57 1.71 -0.84; O 89: -0.29 2.19 1.26; O 102: -1.40 -0.33 2.17; In 35: -0.35 2.46 -0.79; O 129: -2.15 1.24 -0.80; O 145: 1.69 -2.40 -0.33; O 154: -1.48 -2.86 0.16; Ga 69: 0.28 -3.36 0.35; O 150: 1.66 0.00 -2.98; In 7: -1.79 0.51 -3.03; O 156: 3.74 0.04 -0.22; O 115: -0.56 2.26 -2.96; O 140: 0.74 1.50 3.59; In 17: -1.08 -3.06 -2.31", "O": "atom 172", "is": "the most changed O within 4 Å", "neighbours_(and_how_many_O_each_metal_has)": "In at 2.08 Å (5 O), In at 2.10 Å (6 O), In at 2.13 Å (5 O)", "from_the_defect_Å": 2.38, "in_the_perfect_film": "In at 2.03 Å (5 O), In at 2.04 Å (6 O), In at 2.10 Å (6 O)", "moved_from_there_Å": 0.66, "initial-state_shift_in_r²SCAN_eV": 0.19, "of_which_the_change_from_the_perfect_film_eV": 0.91, "absorption_in_the_perfect_film": {"cross-section_in_Mb_at_every_0.5_eV_from_528_eV": {"r²SCAN, whole hole": "0.00 0.00 0.00 0.00 0.01 0.04 0.10 0.20 0.36 0.63 0.85 0.92 0.85 0.71 0.67 0.67 0.59 0.54 0.61 0.71 0.73 0.73 0.84 0.82 0.65 0.50 0.41 0.37 0.34 0.31 0.31 0.33 0.32 0.31 0.31 0.34 0.40 0.42 0.41 0.43 0.48", "r²SCAN, half a hole": "0.00 0.00 0.00 0.01 0.04 0.08 0.13 0.22 0.36 0.52 0.72 0.96 0.95 0.85 0.80 0.73 0.63 0.60 0.70 0.81 0.79 0.87 1.01 1.03 0.88 0.70 0.60 0.52 0.43 0.39 0.39 0.38 0.37 0.36 0.37 0.41 0.43 0.42 0.44 0.49 0.54", "LAK, whole hole": "0.00 0.00 0.00 0.00 0.01 0.04 0.10 0.20 0.38 0.64 0.86 0.95 0.90 0.75 0.67 0.64 0.55 0.51 0.59 0.67 0.67 0.69 0.78 0.75 0.61 0.49 0.41 0.37 0.34 0.30 0.31 0.33 0.32 0.31 0.31 0.35 0.41 0.41 0.40 0.43 0.46"}, "peaks_in_eV_(and_Mb)": {"r²SCAN, whole hole": "533.5 (0.92), 539.2 (0.86)", "r²SCAN, half a hole": "533.7 (0.99), 539.3 (1.04)", "LAK, whole hole": "533.5 (0.95), 539.1 (0.79)"}, "edge_eV": {"r²SCAN, whole hole": 531.7, "r²SCAN, half a hole": 531.63, "LAK, whole hole": 531.67}, "mean_energy_eV": {"r²SCAN, whole hole": 538.57, "r²SCAN, half a hole": 538.77, "LAK, whole hole": 538.54}}, "absorption_with_the_defect": {"cross-section_in_Mb_at_every_0.5_eV_from_528_eV": {"r²SCAN, whole hole": "0.00 0.00 0.00 0.00 0.01 0.04 0.15 0.43 0.82 1.13 1.08 0.79 0.65 0.64 0.63 0.59 0.50 0.44 0.45 0.47 0.48 0.51 0.52 0.54 0.53 0.48 0.42 0.39 0.39 0.39 0.37 0.36 0.40 0.50 0.59 0.64 0.66 0.65 0.56 0.48 0.41", "r²SCAN, half a hole": "0.00 0.00 0.00 0.01 0.03 0.10 0.24 0.45 0.77 1.12 1.15 1.00 0.87 0.79 0.77 0.70 0.59 0.57 0.57 0.59 0.62 0.63 0.64 0.60 0.58 0.54 0.48 0.48 0.47 0.44 0.40 0.41 0.48 0.58 0.64 0.69 0.73 0.72 0.66 0.57 0.47", "LAK, whole hole": "0.00 0.00 0.00 0.00 0.01 0.05 0.19 0.52 0.89 1.13 1.00 0.74 0.65 0.64 0.61 0.53 0.44 0.42 0.45 0.45 0.46 0.49 0.49 0.51 0.51 0.47 0.41 0.38 0.39 0.39 0.36 0.35 0.40 0.50 0.59 0.63 0.65 0.62 0.55 0.47 0.39"}, "peaks_in_eV_(and_Mb)": {"r²SCAN, whole hole": "532.7 (1.16), 539.6 (0.54), 546.1 (0.67)", "r²SCAN, half a hole": "532.8 (1.18), 538.8 (0.64), 546.1 (0.73)", "LAK, whole hole": "532.6 (1.14), 539.7 (0.51), 546.1 (0.65)"}, "edge_eV": {"r²SCAN, whole hole": 531.22, "r²SCAN, half a hole": 531.03, "LAK, whole hole": 531.12}, "mean_energy_eV": {"r²SCAN, whole hole": 538.85, "r²SCAN, half a hole": 538.82, "LAK, whole hole": 538.79}}, "change_from_the_perfect_film_eV": {"edge": {"r²SCAN, whole hole": -0.48, "r²SCAN, half a hole": -0.6, "LAK, whole hole": -0.56}, "mean energy": {"r²SCAN, whole hole": 0.28, "r²SCAN, half a hole": 0.05, "LAK, whole hole": 0.24}}, "run_times": ["r²SCAN ground state, with core levels and field gradients, in VASP, 2 runs (179 to 180 atoms): 663 to 688 s each on 16 vCPUs (AMD EPYC).", "r²SCAN single point with a core hole, and its absorption at that density, in VASP, 2 runs (179 to 180 atoms): 1,562 to 3,345 s each on 16 vCPUs (AMD EPYC).", "r²SCAN single point with half a core hole, and its absorption at that density, in VASP, 2 runs (179 to 180 atoms): 2,913 to 3,017 s each on 16 vCPUs (AMD EPYC).", "LAK single point with a core hole, and its absorption at that density, in VASP, 2 runs (179 to 180 atoms): 2,350 to 2,522 s each on 16 vCPUs (AMD EPYC, Intel Xeon).", "LAK ground state, with core levels and field gradients, in VASP, 2 runs (179 to 180 atoms): 903 to 1,193 s each on 16 vCPUs (AMD EPYC)."]}